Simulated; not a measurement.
{"formula": "Sr2FeGaO5", "space_group": "Cmc2_1", "property": "relaxed structure and formation energy", "method": {"name": "r²SCAN+U (U = 2.5 eV on Fe)", "program": "dft", "known_error": "On oxides and halides with a U in our tests, it missed measured formation enthalpies by 0.03 eV per atom and volumes by 1% on average. Its competing phases and elements may have used any of our builds. Put on one zero, their energies agreed within 0.13 meV per atom in nine of ten, but about one magnetic run in fifty ended in another state."}, "notes": ["A learned potential took the relaxation's first steps, and DFT finished it. No distortion of lower symmetry was looked for, except any that an order of spins or orbitals brings, so the crystal may be unstable against one.", "The hull is built from a list of measured and predicted phases of these elements, in the same method. Most of those were relaxed by a learned potential and then loosely by DFT, which in a few left the potential's cell as it was.", "The energies of the metals with a U, and of O₂, F₂ and Cl₂, each have a shift that is fitted to measured formation enthalpies.", "A label such as Sr1 counts that element's sites, in the structure's order.", "Our list of phases has no other structure of this formula, so none was compared.", "Its gap is called direct or indirect in the zone of the magnetic cell, which is twice as large as the crystal's primitive cell and folds its bands.", "In our tests on oxides, the gap in r²SCAN with a U missed measured ones by 0.5 eV on average, and was about as often too wide as too narrow.", "r²SCAN+U can choose the wrong magnetic order, or give one to a crystal that really has none."], "structure": {"cell": {"a": 3.233, "b": 14.272, "c": 10.26}, "sites": [["Sr", "4a", 0, 0.1103, 0], ["Sr", "4a", 0, 0.1336, 0.3745], ["Fe", "4a", 0, 0.2206, 0.6579], ["Ga", "4a", 0, 0.4431, 0.2305], ["O", "4a", 0, 0.0518, 0.6397], ["O", "4a", 0, 0.2866, 0.0359], ["O", "4a", 0, 0.3159, 0.29], ["O", "4a", 0, 0.3504, 0.6803], ["O", "4a", 0, 0.4995, 0.8883]], "relaxed_in": "r²SCAN+U (U = 2.5 eV on Fe)", "before_relaxation": {"source": "a calculated one from the Alexandria database", "space_group": "Cmc2_1", "cell": {"a": 3.267, "b": 14.346, "c": 10.472}, "sites": [["Sr", "4a", 0, 0.1089, 0], ["Sr", "4a", 0, 0.1351, 0.3684], ["Fe", "4a", 0, 0.2195, 0.6521], ["Ga", "4a", 0, 0.4431, 0.2291], ["O", "4a", 0, 0.0531, 0.6373], ["O", "4a", 0, 0.2855, 0.0276], ["O", "4a", 0, 0.3139, 0.2815], ["O", "4a", 0, 0.3509, 0.6757], ["O", "4a", 0, 0.4998, 0.8855]]}}, "values": {"formation_energy_eV_per_atom": -2.478, "energy_above_hull_meV_per_atom": 74, "band_gap_eV": 2.64, "gap_is_direct": true, "least_direct_gap_eV": 2.64, "density_g_per_cm3": 5.34, "volume_Å3_per_atom": 13.15, "magnetic_order": "antiferromagnetic", "kind_of_order_is_decided_in_this_method": true, "net_moment_μB_per_formula_unit": 0.0, "dimensions_of_bonding": 3, "is_polar": true, "nearest_neighbours_Å": {"Ga–O": 1.81, "Fe–O": 1.87, "Sr–O": 2.5}, "neighbours": {"Sr1 and Sr2": "8 O at 2.50 to 2.96 Å", "Fe": "6 O at 1.87 to 2.42 Å [FeO₆ octahedron, uneven bonds, angles 77 to 104°]", "Ga": "4 O (1 at 1.81, 2 at 1.87 and 1 at 1.92 Å) [GaO₄, with angles of 98, 101, 115 and 120°]", "O1": "2 Ga at 1.87 Å (120° apart), 1 Fe at 2.42 Å and 2 Sr at 2.72 and 2.96 Å", "O2": "2 Fe at 2.05 Å (104° apart) and 3 Sr (1 at 2.54 and 2 at 2.58 Å)", "O3": "1 Ga at 1.92 Å, 2 Fe at 2.17 Å and 3 Sr (1 at 2.74 and 2 at 2.89 Å)", "O4": "1 Fe at 1.87 Å and 4 Sr (2 at 2.52 and 2 at 2.58 Å)", "O5": "1 Ga at 1.81 Å and 4 Sr (2 at 2.50 and 2 at 2.54 Å)"}, "shortest_distances_of_other_pairs_Å": {"Fe–Ga": 2.94, "Sr–Fe": 3.16, "Sr–Sr": 3.23, "Fe–Fe": 3.23, "Ga–Ga": 3.23, "Sr–Ga": 3.29}, "lowest_mixture_of_other_formulas": [{"formula": "Sr3Ga4O9", "space_group": "P-1", "share_of_atoms": 0.444, "formation_energy_eV_per_atom": -2.631, "structure_is_from": "the Materials Project"}, {"formula": "Sr3Fe2O6", "space_group": "I4/mmm", "share_of_atoms": 0.306, "formation_energy_eV_per_atom": -2.55, "structure_is_from": "the Materials Project"}, {"formula": "Sr2Fe2O5", "space_group": "Ima2", "share_of_atoms": 0.25, "formation_energy_eV_per_atom": -2.415}], "energy_above_that_mixture_meV_per_atom": 74}, "notes_on_the_results": {"notes": ["Through its 8 O, Sr1 shares faces with 3 Sr, edges with 3 Sr, 3 Fe and 2 Ga, and corners with 4 Sr, 3 Fe and 2 Ga. Through its 8 O, Sr2 shares faces with 3 Sr and 1 Fe, edges with 3 Sr and 2 Fe, and corners with 4 Sr, 2 Fe and 5 Ga. Through its 6 O, Fe shares a face with 1 Sr, edges with 5 Sr, 2 Fe and 2 Ga, and corners with 5 Sr. Through its 4 O, Ga shares edges with 2 Sr and 2 Fe, and corners with 7 Sr and 2 Ga (Ga–O–Ga 120°).", "The formation energy is relative to fcc Sr (ferromagnetic in r²SCAN, unlike the real metal; the moments lower that metal by about 8 meV per Sr atom), Fe's fitted energy, α-Ga and O₂'s fitted energy.", "Occupations of the d shells' natural orbitals, out of 1 for each spin, with U = 2.5 eV on Fe: Fe, majority 1.00 × 3, 0.99 × 2 and minority 0.26, 0.25, 0.14, 0.13, 0.08."]}, "run_times": {"relaxation_and_ground_state": ["The learned potential PET-OMat, first guess at the structure, which DFT may not use (18 atoms): 14 s on 4 vCPUs (AMD EPYC).", "r²SCAN+U single point, 7 runs (18 atoms): from 15 s (81 k-points, light settings) to 36 s (96 k-points, spin-polarised, light settings) on 4 vCPUs (AMD EPYC), summing to 3.4 min.", "r²SCAN+U single point, 10 runs (spin-polarised): from 12 s (18 atoms, 81 k-points, light settings) to 51 s (36 atoms, 96 k-points) on 16 vCPUs (AMD EPYC), summing to 4.1 min.", "r²SCAN+U relaxation, 2 runs (spin-polarised): 28 s (18 atoms, 81 k-points, 7 steps) and 34 s (36 atoms, 24 k-points, 6 steps) on 16 vCPUs (AMD EPYC).", "r²SCAN+U single point with band energies, 2 runs (36 atoms, 96 k-points, spin-polarised): 72 s (bands at 17 k-points) and 1.9 min (bands at 78 k-points) on 16 vCPUs (AMD EPYC).", "Together these used 2.4 vCPU-hours."]}}